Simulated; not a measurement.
{"formula": "CaIr2ZnSi", "space_group": "P4/nmm", "property": "Mössbauer parameters", "of": {"nucleus": "193Ir"}, "method": {"name": "r²SCAN", "program": "dft", "known_error": "These runs use's own PAW data, which differ from the ground state's."}, "notes": ["Spin–orbit coupling is left out, which can move the gradients at and beside Ir. In our tests it moved some heavy elements' by next to nothing, and Bi's in Bi₂Se₃ by over half."], "values": {"sites": {"Ir1": {"isomer_shift_mm_per_s": 0.12, "quadrupole_splitting_mm_per_s": 3.81, "Vzz_1e21_V_per_m2": 24.7, "asymmetry": 0, "Vzz_axis": "along c"}, "Ir2": {"isomer_shift_mm_per_s": 1.34, "quadrupole_splitting_mm_per_s": -2.9, "Vzz_1e21_V_per_m2": -18.8, "asymmetry": 0, "Vzz_axis": "along c (towards a neighbouring Si)"}}, "mean_isomer_shift_mm_per_s": 0.73}, "structure": {"origin_choice": 2, "cell": {"a": 4.101, "c": 10.149}, "sites": [["Ca", "2c", 0.25, 0.25, 0.2533], ["Ir", "2a", 0.75, 0.25, 0], ["Ir", "2c", 0.25, 0.25, 0.6498], ["Zn", "2b", 0.75, 0.25, 0.5], ["Si", "2c", 0.25, 0.25, 0.878]], "relaxed_in": "r²SCAN", "starting_structure": "a guess, made by putting other elements into another crystal's structure, and relaxing or resizing it with learned potentials"}, "ground_state": {"method": "r²SCAN", "program": "dft", "energy_above_hull_meV_per_atom": 0, "magnetic_order": "none"}, "notes_on_the_results": {"notes": ["The parameters are for atoms at rest. Velocities are for the γ ray of 73 keV. The splitting has the sign of eQVzz, for the ground level's tabulated quadrupole moment Q of +751 mb (Stone, IAEA, INDC(NDS)-0833, 2021). A site's number counts its element's sites in the structure's order.", "By Löwdin's projections in the DFT code, Ir1's d orbitals hold 8.16 electrons, and dxy + dx²−y² − (dxz + dyz)/2 − dz² is −0.24, with z along the axis of Vzz; Ir2's d orbitals hold 8.52 electrons, and dxy + dx²−y² − (dxz + dyz)/2 − dz² is +0.17, with z along the axis of Vzz. These counts move charge from anions to cations, so they compare only between sites with like neighbours, and to about 0.03 electron. A positive imbalance makes Vzz more positive, but uneven p orbitals, which aren't counted, often outweigh it.", "The isomer shift is against Ir metal, from the density at the nucleus by a straight line that is fitted to the measured shifts of 7 sites. So few sites make the known error itself unsure, and five of them are complex ions, which we calculated in salts of our own choice."]}, "run_times": {"this_property": ["r²SCAN single point with electric field gradients (10 atoms, 2,312 k-points): 58 s on 4 vCPUs (Intel Xeon).", "r²SCAN single point with electric field gradients on a coarser k-mesh as a check (10 atoms, 1,152 k-points): 32 s on 4 vCPUs (Intel Xeon).", "r²SCAN single point (10 atoms, 576 k-points): 29 s on 4 vCPUs (AMD EPYC).", "Together these used 7.9 vCPU-minutes."]}}